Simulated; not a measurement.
{"series": "Hf0.5Zr0.5O2 with n Mg on cation sites and n anion vacancies, in a cell of 32 formula units, stress-free", "what_changes": "the number n", "about": "These values are gathered from the members' own records, and the series may have further members that aren't given here. A pair of members is compared in the methods that have both. The methods disagree on it if two put it in opposite orders, each by more than any stated margin, and it's otherwise too close to tell if one is within that margin. Signs are counted likewise. A percentage is null where the mean size is within the margin. Agreement between methods doesn't show that they're right.", "quantities": [{"quantity": "the monoclinic (P2₁/c) phase's energy over the polar phase's, in meV per formula unit", "methods_and_checks": ["DFT, from structures that the learned potential PET-MAD proposed. Each semilocal functional has its own relaxations, and any other method is a single point on those of r²SCAN+rVV10. The nearest checks against measurements follow, for r²SCAN+rVV10. The tetragonal phase's energy over the monoclinic's at 0 K, against the heats of that change in hot HfO2 and ZrO2: 28% too high on 2 values (mark 30%); the change is 98% off. This missed our marks. Whether the dopants with which one lab found a high remanent polarisation (Y, La, Sr, Ba, Nd, Sm and Er) favour polar over monoclinic HfO2, at 6.25%, more than those with a low one (Al, Ga, In, Mg, Co and Ni): 42 of 42 pairs go the right way. This met our marks. The order within either group wasn't tested. Which way HfO2's phases move with more Y, Sr, Ba, Mg or Ce, against experiment: 5 of 6 go the right way. This met our marks. The wrong one is Mg's."], "members": [{"member": "n = 0 (Hf16Zr16O64)", "r²SCAN+rVV10": -38.9, "r²SCAN": -55.7, "PBEsol": -56.4, "LDA": -44.2, "HSE06": -65.6}, {"member": "n = 1 (Zr16Hf15MgO63)", "r²SCAN+rVV10": -38.1, "r²SCAN": -54.2, "PBEsol": -54.6, "LDA": -42.3, "HSE06": -65.4}, {"member": "n = 2 (Hf15Zr15Mg2O62)", "r²SCAN": -54.9, "PBEsol": -54.8, "LDA": -42.9, "HSE06": -66.2}, {"member": "n = 3 (Zr15Hf14Mg3O61)", "r²SCAN": -50.1, "PBEsol": -49.5, "LDA": -37.0, "HSE06": -61.0}]}, {"quantity": "the tetragonal (P4₂/nmc) phase's energy over the polar phase's, in meV per formula unit", "methods_and_checks": ["DFT, from structures that the learned potential PET-MAD proposed. Each semilocal functional has its own relaxations, and any other method is a single point on those of r²SCAN+rVV10. The nearest checks against measurements follow, for r²SCAN+rVV10. The tetragonal phase's energy over the monoclinic's at 0 K, against the heats of that change in hot HfO2 and ZrO2: 28% too high on 2 values (mark 30%); the change is 98% off. This missed our marks. Whether the dopants with which one lab found a high remanent polarisation (Y, La, Sr, Ba, Nd, Sm and Er) favour polar over monoclinic HfO2, at 6.25%, more than those with a low one (Al, Ga, In, Mg, Co and Ni): 42 of 42 pairs go the right way. This met our marks. The order within either group wasn't tested. Which way HfO2's phases move with more Y, Sr, Ba, Mg or Ce, against experiment: 5 of 6 go the right way. This met our marks. The wrong one is Mg's."], "members": [{"member": "n = 0 (Hf16Zr16O64)", "r²SCAN+rVV10": 53.9, "r²SCAN": 56.4, "PBEsol": 50.5, "LDA": 39.2, "HSE06": 54.2}, {"member": "n = 1 (Zr16Hf15MgO63)", "r²SCAN+rVV10": 37.6, "r²SCAN": 41.2, "PBEsol": 35.4, "LDA": 22.6, "HSE06": 39.3}, {"member": "n = 2 (Hf15Zr15Mg2O62)", "r²SCAN": 7.4, "PBEsol": 3.0, "LDA": -9.2, "HSE06": 6.8}, {"member": "n = 3 (Zr15Hf14Mg3O61)", "r²SCAN": -11.2, "PBEsol": -18.8, "LDA": -32.5, "HSE06": -11.0}]}, {"quantity": "the polar phase's gap, in eV", "methods_and_checks": ["DFT, from structures that the learned potential PET-MAD proposed. Each semilocal functional has its own relaxations, and any other method is a single point on those of r²SCAN+rVV10. The gap counts a defect's level. The nearest checks against measurements follow. The HSE06 gap, against a film of Hf0.5Zr0.5O2: 6% too high on 1 value (mark 10%). This met our marks."], "members": [{"member": "n = 0 (Hf16Zr16O64)", "r²SCAN+rVV10": 4.58, "r²SCAN": 4.58, "PBEsol": 4.03, "LDA": 4.05, "HSE06": 5.72}, {"member": "n = 1 (Zr16Hf15MgO63)", "r²SCAN+rVV10": 4.1, "r²SCAN": 4.17, "PBEsol": 3.67, "LDA": 3.65, "HSE06": 5.25}, {"member": "n = 2 (Hf15Zr15Mg2O62)", "r²SCAN+rVV10": 4.24, "r²SCAN": 4.29, "PBEsol": 3.77, "LDA": 3.77, "HSE06": 5.37}, {"member": "n = 3 (Zr15Hf14Mg3O61)", "r²SCAN+rVV10": 4.12, "r²SCAN": 4.16, "PBEsol": 3.62, "LDA": 3.62, "HSE06": 5.22}], "agreement": {"margin": 0.03, "all methods": {"on_each_member's_sign": {"agree": 4, "disagree": 0}, "on_each_pair's_order": {"agree": 5, "disagree": 0, "too_close_to_tell": 1}}, "r²SCAN against r²SCAN+rVV10": {"on_each_member's_sign": {"agree": 4, "disagree": 0}, "on_each_pair's_order": {"agree": 5, "disagree": 0, "too_close_to_tell": 1}, "mean_difference": 0.04, "mean_absolute_difference_as_percent_of_the_mean_size": 0.9, "mean_absolute_difference_in_changes_between_members_as_percent_of_their_mean_size": 14.1}, "PBEsol against r²SCAN+rVV10": {"on_each_member's_sign": {"agree": 4, "disagree": 0}, "on_each_pair's_order": {"agree": 5, "disagree": 0, "too_close_to_tell": 1}, "mean_difference": -0.487, "mean_absolute_difference_as_percent_of_the_mean_size": 11.4, "mean_absolute_difference_in_changes_between_members_as_percent_of_their_mean_size": 25.0}, "LDA against r²SCAN+rVV10": {"on_each_member's_sign": {"agree": 4, "disagree": 0}, "on_each_pair's_order": {"agree": 5, "disagree": 0, "too_close_to_tell": 1}, "mean_difference": -0.488, "mean_absolute_difference_as_percent_of_the_mean_size": 11.4, "mean_absolute_difference_in_changes_between_members_as_percent_of_their_mean_size": 17.3}, "HSE06 against r²SCAN+rVV10": {"on_each_member's_sign": {"agree": 4, "disagree": 0}, "on_each_pair's_order": {"agree": 5, "disagree": 0, "too_close_to_tell": 1}, "mean_difference": 1.13, "mean_absolute_difference_as_percent_of_the_mean_size": 26.5, "mean_absolute_difference_in_changes_between_members_as_percent_of_their_mean_size": 10.3}}}, {"quantity": "the barrier to uniform reversal by the tetragonal structure, in meV per formula unit", "methods_and_checks": ["DFT, from structures that the learned potential PET-MAD proposed. Each semilocal functional has its own relaxations, and any other method is a single point on those of r²SCAN+rVV10. A barrier is its top over the starting state, so it leaves out the larger climb from any lower structure on the way. Barriers have no measured values. The nearest checks against measurements follow, for r²SCAN+rVV10. The steepest slope of a uniform reversal's energy against its polarisation, on the route where it's least, against the coercive fields along c of (111) HfO2 films with Ce, Y or Zr: 7.7 times as large on 5 values (mark 50%). This missed our marks. Films switch by nuclei and moving walls."], "members": [{"member": "n = 0 (Hf16Zr16O64)", "r²SCAN+rVV10": 62.2, "r²SCAN": 61.1, "PBEsol": 59.2, "LDA": 56.9, "HSE06": 59.4}, {"member": "n = 1 (Zr16Hf15MgO63)", "r²SCAN+rVV10": 48.3, "r²SCAN": 48.8, "PBEsol": 45.9, "LDA": 42.2, "HSE06": 46.4}, {"member": "n = 2 (Hf15Zr15Mg2O62)", "r²SCAN+rVV10": 32.9, "PBEsol": 31.8, "LDA": 26.7, "HSE06": 33.3}, {"member": "n = 3 (Zr15Hf14Mg3O61)", "note": "No value, as the reversed state relaxed to a structure nearer to the cubic phase."}]}, {"quantity": "the barrier to uniform reversal across the cation planes, in meV per formula unit", "methods_and_checks": ["DFT, from structures that the learned potential PET-MAD proposed. Each semilocal functional has its own relaxations, and any other method is a single point on those of r²SCAN+rVV10. A barrier is its top over the starting state, so it leaves out the larger climb from any lower structure on the way. Barriers have no measured values. The nearest checks against measurements follow, for r²SCAN+rVV10. The steepest slope of a uniform reversal's energy against its polarisation, on the route where it's least, against the coercive fields along c of (111) HfO2 films with Ce, Y or Zr: 7.7 times as large on 5 values (mark 50%). This missed our marks. Films switch by nuclei and moving walls."], "members": [{"member": "n = 0 (Hf16Zr16O64)", "r²SCAN+rVV10": 148.2, "r²SCAN": 161.8, "PBEsol": 152.4, "LDA": 148.3, "HSE06": 181.5}, {"member": "n = 1 (Zr16Hf15MgO63)", "r²SCAN+rVV10": 143.6, "r²SCAN": 154.7, "PBEsol": 146.1, "LDA": 143.8, "HSE06": 171.5}, {"member": "n = 2 (Hf15Zr15Mg2O62)", "r²SCAN+rVV10": 157.9, "r²SCAN": 166.5, "PBEsol": 155.4, "LDA": 156.0, "HSE06": 180.6}, {"member": "n = 3 (Zr15Hf14Mg3O61)", "note": "No value, as the reversed state relaxed to a structure nearer to the tetragonal phase."}], "agreement": {"margin": 2.0, "all methods": {"on_each_member's_sign": {"agree": 3, "disagree": 0}, "on_each_pair's_order": {"agree": 2, "disagree": 0, "too_close_to_tell": 1}}, "r²SCAN against r²SCAN+rVV10": {"on_each_member's_sign": {"agree": 3, "disagree": 0}, "on_each_pair's_order": {"agree": 3, "disagree": 0}, "mean_difference": 11.1, "mean_absolute_difference_as_percent_of_the_mean_size": 7.4, "mean_absolute_difference_in_changes_between_members_as_percent_of_their_mean_size": 35.0}, "PBEsol against r²SCAN+rVV10": {"on_each_member's_sign": {"agree": 3, "disagree": 0}, "on_each_pair's_order": {"agree": 3, "disagree": 0}, "mean_difference": 1.4, "mean_absolute_difference_as_percent_of_the_mean_size": 2.0, "mean_absolute_difference_in_changes_between_members_as_percent_of_their_mean_size": 46.9}, "LDA against r²SCAN+rVV10": {"on_each_member's_sign": {"agree": 3, "disagree": 0}, "on_each_pair's_order": {"agree": 3, "disagree": 0}, "mean_difference": -0.533, "mean_absolute_difference_as_percent_of_the_mean_size": 0.5, "mean_absolute_difference_in_changes_between_members_as_percent_of_their_mean_size": 14.7}, "HSE06 against r²SCAN+rVV10": {"on_each_member's_sign": {"agree": 3, "disagree": 0}, "on_each_pair's_order": {"agree": 2, "disagree": 0, "too_close_to_tell": 1}, "mean_difference": 28.0, "mean_absolute_difference_as_percent_of_the_mean_size": 18.7, "mean_absolute_difference_in_changes_between_members_as_percent_of_their_mean_size": 74.1}}}, {"quantity": "the barrier on the lowest free path found, in meV per formula unit", "methods_and_checks": ["DFT, from structures that the learned potential PET-MAD proposed. Each semilocal functional has its own relaxations, and any other method is a single point on those of r²SCAN+rVV10. A barrier is its top over the starting state, so it leaves out the larger climb from any lower structure on the way. On a free path the rows of atoms needn't reverse in step, so its barrier depends on the cell's size. The main method is r²SCAN+rVV10. The other methods have only the saddle that is highest in the main one. Barriers have no measured values. The nearest checks against measurements follow, for r²SCAN+rVV10. The steepest slope of a uniform reversal's energy against its polarisation, on the route where it's least, against the coercive fields along c of (111) HfO2 films with Ce, Y or Zr: 7.7 times as large on 5 values (mark 50%). This missed our marks. Films switch by nuclei and moving walls."], "members": [{"member": "n = 0 (Hf16Zr16O64)", "r²SCAN+rVV10": 56.8, "r²SCAN": 61.4, "PBEsol": 56.3, "LDA": 55.9}, {"member": "n = 1 (Zr16Hf15MgO63)", "note": "Its rows are in step at its top.", "r²SCAN+rVV10": 44.9, "r²SCAN": 45.8, "PBEsol": 42.7, "LDA": 37.7, "HSE06": 43.8}, {"member": "n = 2 (Hf15Zr15Mg2O62)", "r²SCAN+rVV10": 25.8, "r²SCAN": 25.9, "PBEsol": 23.9, "LDA": 20.7, "HSE06": 23.3}, {"member": "n = 3 (Zr15Hf14Mg3O61)", "note": "No value, for a reason that its own record gives."}]}, {"quantity": "the polarisation that reverses by the tetragonal structure, in μC/cm²", "methods_and_checks": ["DFT, from structures that the learned potential PET-MAD proposed. Each semilocal functional has its own relaxations, and any other method is a single point on those of r²SCAN+rVV10. The nearest checks against measurements follow, for r²SCAN+rVV10. The polarisation by the tetragonal route, against spontaneous ones inferred from Y-doped HfO2 films: 12% off on 3 values (mark 20%). This met our marks. That polarisation, against √3 times the remanent one of (111) HfO2 films with Ce, Y or Zr: 2.1 times as large on 5 values (mark 20%); the changes are 46% off; 2 of 2 go the right way. This missed our marks. A remanent value counts only the part of a film that is polar and switches."], "members": [{"member": "n = 0 (Hf16Zr16O64)", "r²SCAN+rVV10": 53.8, "r²SCAN": 52.0, "PBEsol": 54.5, "LDA": 56.7}, {"member": "n = 1 (Zr16Hf15MgO63)", "r²SCAN+rVV10": 49.6, "r²SCAN": 47.9, "PBEsol": 50.3, "LDA": 52.1}, {"member": "n = 2 (Hf15Zr15Mg2O62)", "r²SCAN+rVV10": 45.5, "r²SCAN": 44.4, "PBEsol": 46.3, "LDA": 47.7}, {"member": "n = 3 (Zr15Hf14Mg3O61)", "note": "No value, as the reversed state relaxed to a structure nearer to the cubic phase."}], "agreement": {"margin": 0.3, "all methods": {"on_each_member's_sign": {"agree": 3, "disagree": 0}, "on_each_pair's_order": {"agree": 3, "disagree": 0}}, "r²SCAN against r²SCAN+rVV10": {"on_each_member's_sign": {"agree": 3, "disagree": 0}, "on_each_pair's_order": {"agree": 3, "disagree": 0}, "mean_difference": -1.53, "mean_absolute_difference_as_percent_of_the_mean_size": 3.1, "mean_absolute_difference_in_changes_between_members_as_percent_of_their_mean_size": 8.4}, "PBEsol against r²SCAN+rVV10": {"on_each_member's_sign": {"agree": 3, "disagree": 0}, "on_each_pair's_order": {"agree": 3, "disagree": 0}, "mean_difference": 0.733, "mean_absolute_difference_as_percent_of_the_mean_size": 1.5, "mean_absolute_difference_in_changes_between_members_as_percent_of_their_mean_size": 1.2}, "LDA against r²SCAN+rVV10": {"on_each_member's_sign": {"agree": 3, "disagree": 0}, "on_each_pair's_order": {"agree": 3, "disagree": 0}, "mean_difference": 2.53, "mean_absolute_difference_as_percent_of_the_mean_size": 5.1, "mean_absolute_difference_in_changes_between_members_as_percent_of_their_mean_size": 8.4}}}, {"quantity": "the polarisation that reverses across the cation planes, in μC/cm²", "methods_and_checks": ["DFT, from structures that the learned potential PET-MAD proposed. Each semilocal functional has its own relaxations, and any other method is a single point on those of r²SCAN+rVV10. The nearest checks against measurements follow, for r²SCAN+rVV10. The polarisation by the tetragonal route, against spontaneous ones inferred from Y-doped HfO2 films: 12% off on 3 values (mark 20%). This met our marks. That polarisation, against √3 times the remanent one of (111) HfO2 films with Ce, Y or Zr: 2.1 times as large on 5 values (mark 20%); the changes are 46% off; 2 of 2 go the right way. This missed our marks. A remanent value counts only the part of a film that is polar and switches."], "members": [{"member": "n = 0 (Hf16Zr16O64)", "r²SCAN+rVV10": 67.3, "r²SCAN": 68.5, "PBEsol": 67.0, "LDA": 66.7}, {"member": "n = 1 (Zr16Hf15MgO63)", "r²SCAN+rVV10": 66.3, "r²SCAN": 67.5, "PBEsol": 66.0, "LDA": 66.0}, {"member": "n = 2 (Hf15Zr15Mg2O62)", "r²SCAN+rVV10": 69.5, "r²SCAN": 70.0, "PBEsol": 68.9, "LDA": 69.4}, {"member": "n = 3 (Zr15Hf14Mg3O61)", "note": "No value, as the reversed state relaxed to a structure nearer to the tetragonal phase."}], "agreement": {"margin": 0.3, "all methods": {"on_each_member's_sign": {"agree": 3, "disagree": 0}, "on_each_pair's_order": {"agree": 3, "disagree": 0}}, "r²SCAN against r²SCAN+rVV10": {"on_each_member's_sign": {"agree": 3, "disagree": 0}, "on_each_pair's_order": {"agree": 3, "disagree": 0}, "mean_difference": 0.967, "mean_absolute_difference_as_percent_of_the_mean_size": 1.4, "mean_absolute_difference_in_changes_between_members_as_percent_of_their_mean_size": 21.9}, "PBEsol against r²SCAN+rVV10": {"on_each_member's_sign": {"agree": 3, "disagree": 0}, "on_each_pair's_order": {"agree": 3, "disagree": 0}, "mean_difference": -0.4, "mean_absolute_difference_as_percent_of_the_mean_size": 0.6, "mean_absolute_difference_in_changes_between_members_as_percent_of_their_mean_size": 9.4}, "LDA against r²SCAN+rVV10": {"on_each_member's_sign": {"agree": 3, "disagree": 0}, "on_each_pair's_order": {"agree": 3, "disagree": 0}, "mean_difference": -0.333, "mean_absolute_difference_as_percent_of_the_mean_size": 0.5, "mean_absolute_difference_in_changes_between_members_as_percent_of_their_mean_size": 15.6}}}]}